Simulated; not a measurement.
{"formula": "LiNpCl5", "space_group": "C2/c", "property": "effective masses", "method": {"name": "r²SCAN+rVV10 without spin–orbit coupling or phonons, as the bare bands' conductivity masses, averaged over each edge's carriers at 300 K", "program": "The DFT code and BoltzTraP2 26.3.1"}, "notes": ["A carrier's mass is the harmonic mean over directions.", "The distance to the next band is the least at one k-point, among the states within 0.1 eV of the edge.", "A density-of-states mass is that of one band with both spins which would hold as many carriers.", "The moments are held in their order, which a real crystal may have lost at 300 K. Another order, even of nearly the same energy, can halve or double a heavy mass.", "Values are capped at 50 mₑ. A heavier mass is only rough, and the interpolation's noise can make it far too light.", "In reality an actinide's 5f bands are much changed by spin–orbit coupling and by correlation, which are left out, so the figures for any edge that is made of them are only a rough guide.", "Coordinates of k are in the reciprocal axes of the conventional cell.", "The remaining notes are on the crystal's structure and ground state.", "A partly filled 5f shell has several states in r²SCAN, and a calculation can end in one that is up to 0.1 eV per atom above the lowest, with another gap and another ranking of the magnetic orders.", "The ground state's moments on neptunium are the spins alone, without the orbital moments that spin–orbit coupling brings. The real moments on neptunium, and their order, may be quite different, or they may vanish.", "r²SCAN puts the filled 5f levels of neptunium too high and the empty ones too low, so the real gap may be much wider than r²SCAN's, as it was by 1.5 to 2 eV in our tests of three dioxides.", "With spin–orbit coupling a gap in r²SCAN+rVV10 is usually too narrow, so it needn't be nearer the real one than the gap without.", "r²SCAN+rVV10 can choose the wrong magnetic order, or give one to a crystal that really has none."], "caution": "Some of these results are doubtful; see the notes after them.", "structure": {"cell": {"a": 10.145, "b": 8.986, "c": 10.083, "beta": 118.38}, "sites": [["Li", "4e", 0, 0.148, 0.25], ["Np", "4c", 0.25, 0.25, 0], ["Cl", "4e", 0, 0.6695, 0.25], ["Cl", "8f", 0.1194, 0.3133, 0.1576], ["Cl", "8f", 0.1666, -0.024, 0.9731]], "relaxed_in": "r²SCAN+rVV10", "starting_structure": "a calculated one from the Alexandria database"}, "values": {"electron_mass_mₑ": 7.0, "electron_masses_by_direction_mₑ": {"along [101]": 2.4, "along [10−1]": "over 50", "along b": "over 50"}, "electron_density_of_states_mass_mₑ": 9.2, "effective_density_of_conduction_states_at_300_K_per_cm3": 7e+20, "conduction_bottom_at": "zone-boundary point k = (0.5, 0.5, −0.5)", "distance_to_the_next_conduction_band_of_its_spin_eV": 0.07, "distance_to_the_conduction_bottom_of_the_other_spin_eV": 0.7, "hole_mass_mₑ": 9.3, "hole_masses_by_direction_mₑ": {"at 11° from c": 6.9, "along b": 7.4, "at 11° from the normal to the bc plane": 23}, "hole_density_of_states_mass_mₑ": 4.2, "effective_density_of_valence_states_at_300_K_per_cm3": 2.2e+20, "valence_top_at": "zone-boundary point k = (0, 1, 0)", "distance_to_the_next_valence_band_of_its_spin_eV": 0.0, "distance_to_the_valence_top_of_the_other_spin_eV": 1.07}, "ground_state": {"method": "r²SCAN+rVV10", "program": "dft", "energy_above_hull_meV_per_atom": 47, "magnetic_order": "ferromagnetic", "kind_of_order_is_decided_in_this_method": false}, "notes_on_the_results": {"notes": ["The conduction band comes within 0.02 eV of its bottom at the zone-boundary point k = (0, 1, 0) too.", "Electrons, whose edge lies at the zone-boundary point k = (0.5, 0.5, −0.5): 2.40 mₑ along [101], 93 along [10−1] and 320 along b, with a harmonic mean of 6.98. Their band comes within 0.02 eV of that edge at the zone-boundary point k = (0, 1, 0), where the gap counts as direct. Their density-of-states mass, that of one band with both spins which would hold as many carriers as all their valleys do, is 9.17 mₑ. At the edge's own wavevector, the next band of its spin lies 0.21 eV higher. Among the states within 0.1 eV of the edge, that vertical distance falls to about 0.07 eV. The other spin's edge lies about 0.70 eV higher.", "The gap of these bands, 1.45 eV, is well under HSE06's, 3.19, so their edges may be other states than the real ones, or have other shapes.", "The remaining notes are on the crystal's structure and ground state.", "The magnetic order is undecided, since the lowest states are too close to rank with confidence.", "The gap depends on the order: in r²SCAN+rVV10 and on the same k-points, another state, with opposed spins and no net moment, has a gap that is 0.09 eV wider."], "on_the_method": {"known_error": "We have no test on magnets or on bands as narrow as its electrons' and holes', whose masses depend strongly on the functional, and whose real carriers often hop as small polarons."}}, "run_times": {"this_property": ["r²SCAN+rVV10 single point with band energies, 6 runs (14 atoms, 120 k-points, spin-polarised): from 2.0 min (bands at 42 k-points) to 4.1 min (bands at 276 k-points) on 16 vCPUs (Intel Xeon), summing to 19 min.", "BoltzTraP2, band interpolation and Boltzmann transport (14 atoms, 14 bands, 803 irreducible k-points): 30 s on 4 vCPUs (AMD EPYC).", "Together these used 5.0 vCPU-hours."]}}